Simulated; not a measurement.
{"formula": "SrMnTi(PO4)3", "space_group": "Cc", "property": "Bader charges", "method": {"name": "r²SCAN+U (U = 1.7 eV on Mn and 1.4 eV on Ti), with Bader's analysis of the density", "program": "our DFT code", "known_error": "In our tests on over 100 crystals, our DFT code's and VASP's mean charges of an element differed by 0.01 e in the median, and by about 0.3 e at most, in perchlorates, where our DFT code's match a calculation with all the electrons."}, "notes": ["Sites are numbered by element in the order of the structure's list, and are given only where an element's atoms differ by 0.05 e or more.", "A Bader charge is not an oxidation state: in a salt it's usually smaller, and in an alloy it also counts how the atoms share the space.", "Our own script averages the atoms' charges, and gives any maximum of the density on a bond between two like atoms of a non-metal or metalloid to those atoms.", "The remaining notes are on the crystal's structure and ground state.", "In our tests on oxides, the gap in r²SCAN with a U missed measured ones by 0.5 eV on average, and was about as often too wide as too narrow.", "r²SCAN+U can choose the wrong magnetic order, or give one to a crystal that really has none.", "With a U, an order of the d orbitals can distort a crystal far more than it really does."], "values": {"mean_charges_e": {"Sr": 1.73, "Mn": 1.99, "Ti": 2.51, "P": 3.9, "O": -1.49}, "charges_of_unlike_sites_e": {"O1": -1.5, "O2": -1.54, "O3": -1.49, "O4": -1.47, "O5": -1.55, "O6": -1.45, "O7": -1.49, "O8": -1.46, "O9": -1.5, "O10": -1.51, "O11": -1.46, "O12": -1.5}, "mean_basin_volumes_Å3": {"Sr": 18.7, "Mn": 7.8, "Ti": 6.8, "P": 2.8, "O": 15.9}}, "structure": {"cell": {"a": 14.867, "b": 8.398, "c": 9.18, "beta": 124.82}, "sites": [["Sr", "4a", 0, 0.2334, 0], ["Mn", "4a", 0.1446, 0.2468, 0.4444], ["Ti", "4a", 0.3552, 0.252, 0.0457], ["P", "4a", 0.1045, 0.1011, 0.7425], ["P", "4a", 0.2488, 0.4642, 0.2337], ["P", "4a", 0.3941, 0.1044, 0.7477], ["O", "4a", 0.0102, 0.1908, 0.7318], ["O", "4a", 0.0926, 0.1016, 0.5683], ["O", "4a", 0.099, 0.0743, 0.2819], ["O", "4a", 0.1685, 0.4302, 0.576], ["O", "4a", 0.18, 0.3467, 0.2548], ["O", "4a", 0.2099, 0.1791, 0.8981], ["O", "4a", 0.2953, 0.1836, 0.5873], ["O", "4a", 0.3267, 0.4392, 0.9067], ["O", "4a", 0.3279, 0.376, 0.2028], ["O", "4a", 0.391, 0.0781, 0.2242], ["O", "4a", 0.4012, 0.1311, 0.921], ["O", "4a", 0.4947, 0.172, 0.7621]], "relaxed_in": "r²SCAN+U (U = 1.7 eV on Mn and 1.4 eV on Ti)", "starting_structure": "a guess, made by putting other elements into a known structure and scaling its cell"}, "ground_state": {"method": "r²SCAN+U", "program": "our DFT code", "energy_above_hull_meV_per_atom": 21, "magnetic_order": "ferromagnetic"}, "notes_on_the_results": {"notes": ["The remaining notes are on the crystal's structure and ground state.", "The crystal's relaxation began in space group R3c with 36 atoms in the primitive cell, and didn't keep that symmetry.", "The gap depends on the magnetic order: on the k-points of the final runs in r²SCAN+U, an order with opposed spins at +3.5 meV per Mn has a gap about 0.4 eV wider than the given order's."]}, "run_times": {"this_property": ["Our DFT code, r²SCAN+U single point with Bader charges (36 atoms, 96 k-points, spin-polarised): 2.6 min on 16 vCPUs (AMD EPYC)."]}}